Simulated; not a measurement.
{"material": "amorphous Si₀.₈B₀.₂O₁.₉ on InGaAs₂", "family": "amorphous insulators on silicon, germanium and other cubic channels", "design": {"channel": "InGaAs2", "host": "Si", "guest": "B", "share": 0.2, "nitrogen": 0}, "what": "one periodic stack of amorphous Si₀.₈B₀.₂O₁.₉ and InGaAs₂(001), with two interfaces", "formula": "Ga24In24As40B12O126Si48", "method": "A stack is periodic, with two abrupt interfaces on InGaAs₂(001), and has no native oxide, interlayer, hydrogen or fixed charge. Both of the channel's faces end in Ga and In. The insulator has just enough extra anions to take the electrons of the faces' cut bonds. The channel is an unstrained, ordered cell of eight atoms, and not a random alloy. The insulator was melted and quenched between the faces by the learned potential PET-MAD, with every mass set to 25 u, under restraints that keep the channel whole, its back bonds free of anions, the anions apart and the film unpolarised. Then r²SCAN relaxed it for up to about eight steps at one k-point, with the channel's inner planes held, and lined up the two sides by the potentials at their atoms. The insulator's edges are medians over 6 cells of the glass alone, which PET-MAD quenched and r²SCAN relaxed. They are from PBE0 with 1/ε∞ of exact exchange, in one snapshot of PET-MAD's zero-point and 300 K vibrations. The channel's edges are HSE06's at r²SCAN's lattice, with the valence edge raised as spin–orbit coupling raises r²SCAN's. The code is our DFT code, but for the channel's lattice and spin–orbit shift and the glass's ε∞, which are VASP's.", "check_against_measurements": {"summary": "This method failed its check, against internal photoemission from one group on 12 channels and photoemission from seven groups on silicon. Between channels, a change in the insulator's conduction edge over the channel's valence edge was 0.68 eV off (root mean square), where 0.5 was allowed and predicting no change gives 0.70. A change of insulator was 0.69 eV off for electrons, against 0.64, and 0.87 for holes, against 0.92. Without silica, both were about twice as far off as predicting no change. Against internal photoemission, the conduction edges of insulators other than silica lay 0.5 eV too low on silicon, on average, and 0.5 eV too high on germanium. Barriers for holes were 0.7 eV too high on average, and Al₂O₃'s and HfO₂'s on silicon 0.9 to 2.3 eV too high. Nine of the alloy channels weren't compared, SiGe among them. The channel's gap, which the barrier for electrons subtracts, is unchecked, as are the density, the permittivity and the bonds.", "properties": {}}, "caveats": ["The potential feels no long-range field, and it sets where the ions near the interface end up, and so the interface's dipole. Melting eight pairs again in r²SCAN moved their mean barriers by up to 0.7 eV, and the standard errors leave that out.", "A stack has a gap if r²SCAN gives it over 0.3 eV at its one k-point. The others are averaged in, and the mean is unsound if they are the majority.", "By our own rule, a cell is partly crystallised if its cations' strongest Bragg peak is over half a perfect crystal's. Glassy ones have 0.15 to 0.4 of it, and some lie between.", "The hybrid's gaps of these glasses can miss those of real films by about 2 eV either way. Silica's is 9.9 eV against a measured 8.9 (Afanas'ev and Stesmans, 2000)."], "this_stack": {"electron_barrier_ev": 4.783, "hole_barrier_ev": 4.816, "r2scan_gap_at_one_k_point_ev": 1.582}, "mean_of_all_stacks": {"electron_barrier_ev": 4.721, "hole_barrier_ev": 4.878, "percent_with_a_gap": 90.0}, "partly_crystallised": false, "strongest_bragg_peak_of_the_cations": 0.167, "mean_atom_of_the_channel_faces": {"bonds_to_insulator_anions": 2.188, "bonds_to_insulator_cations": 0.062, "bonds_along_the_face": 0.0, "share_with_under_four_bonds": 0.0}, "largest_force_left_ev_angstrom": 0.115, "quench_ps": 13.8, "structure_from_learned_potential": {"lattice_angstrom": [[11.782, 0.0, 0.0], [0.0, 11.782, 0.0], [0.0, 0.0, 34.356]], "sites_fractional": [["Ga", 0.9924, 0.988, 0.4202], ["In", 0.2582, 0.2767, 0.4181], ["Ga", 0.015, 0.5397, 0.4219], ["In", 0.2698, 0.759, 0.45], ["Ga", 0.5288, 0.0279, 0.4244], ["In", 0.7493, 0.2573, 0.4286], ["Ga", 0.4803, 0.5037, 0.4212], ["In", 0.7407, 0.7739, 0.4339], ["As", 0.1055, 0.388, 0.3818], ["As", 0.3871, 0.1304, 0.3844], ["As", 0.1311, 0.8637, 0.39], ["As", 0.3691, 0.6438, 0.3881], ["As", 0.6118, 0.3788, 0.3849], ["As", 0.8839, 0.1312, 0.3846], ["As", 0.6127, 0.8794, 0.3837], ["As", 0.876, 0.6483, 0.3848], ["Ga", 0.9987, 0.2507, 0.3417], ["In", 0.2486, 0.9964, 0.344], ["Ga", 0.0058, 0.7577, 0.3431], ["In", 0.2529, 0.5073, 0.3424], ["Ga", 0.5032, 0.2525, 0.3415], ["In", 0.7526, 0.0021, 0.3423], ["Ga", 0.4957, 0.7513, 0.3433], ["In", 0.7529, 0.505, 0.3436], ["As", 0.1151, 0.125, 0.3001], ["As", 0.385, 0.375, 0.3001], ["As", 0.1151, 0.625, 0.3001], ["As", 0.385, 0.875, 0.3001], ["As", 0.6151, 0.125, 0.3001], ["As", 0.885, 0.375, 0.3001], ["As", 0.6151, 0.625, 0.3001], ["As", 0.885, 0.875, 0.3001], ["Ga", 0.0, 0.0, 0.2572], ["In", 0.25, 0.25, 0.2572], ["Ga", 0.0, 0.5, 0.2572], ["In", 0.25, 0.75, 0.2572], ["Ga", 0.5, 0.0, 0.2572], ["In", 0.75, 0.25, 0.2572], ["Ga", 0.5, 0.5, 0.2572], ["In", 0.75, 0.75, 0.2572], ["As", 0.1151, 0.375, 0.2143], ["As", 0.385, 0.125, 0.2143], ["As", 0.1151, 0.875, 0.2143], ["As", 0.385, 0.625, 0.2143], ["As", 0.6151, 0.375, 0.2143], ["As", 0.885, 0.125, 0.2143], ["As", 0.6151, 0.875, 0.2143], ["As", 0.885, 0.625, 0.2143], ["Ga", 0.0, 0.25, 0.1715], ["In", 0.25, 0.0, 0.1715], ["Ga", 0.0, 0.75, 0.1715], ["In", 0.25, 0.5, 0.1715], ["Ga", 0.5, 0.25, 0.1715], ["In", 0.75, 0.0, 0.1715], ["Ga", 0.5, 0.75, 0.1715], ["In", 0.75, 0.5, 0.1715], ["As", 0.1151, 0.125, 0.1286], ["As", 0.385, 0.375, 0.1286], ["As", 0.1151, 0.625, 0.1286], ["As", 0.385, 0.875, 0.1286], ["As", 0.6151, 0.125, 0.1286], ["As", 0.885, 0.375, 0.1286], ["As", 0.6151, 0.625, 0.1286], ["As", 0.885, 0.875, 0.1286], ["Ga", 0.9978, 0.9988, 0.0884], ["In", 0.2528, 0.2518, 0.0842], ["Ga", 0.9998, 0.5032, 0.0886], ["In", 0.2581, 0.7471, 0.0853], ["Ga", 0.4936, 0.0025, 0.0852], ["In", 0.7488, 0.2528, 0.0879], ["Ga", 0.4988, 0.4993, 0.0847], ["In", 0.7489, 0.753, 0.0857], ["As", 0.1164, 0.3901, 0.0459], ["As", 0.381, 0.1223, 0.0387], ["As", 0.1246, 0.8869, 0.0481], ["As", 0.3916, 0.6245, 0.0385], ["As", 0.6214, 0.3745, 0.042], ["As", 0.8833, 0.1272, 0.0478], ["As", 0.6163, 0.8851, 0.0431], ["As", 0.8931, 0.6294, 0.0462], ["Ga", 0.0079, 0.2481, 0.0089], ["In", 0.2017, 0.0383, 0.9986], ["Ga", 0.0078, 0.7711, 0.0071], ["In", 0.2181, 0.5333, 0.9992], ["Ga", 0.5066, 0.2463, 0.0002], ["In", 0.7199, 0.0462, 0.0046], ["Ga", 0.5394, 0.7333, 0.0013], ["In", 0.7775, 0.4888, 0.0035], ["B", 0.5525, 0.5429, 0.4993], ["Si", 0.452, 0.73, 0.719], ["O", 0.3419, 0.8694, 0.9062], ["O", 0.8872, 0.1954, 0.8398], ["Si", 0.5067, 0.1566, 0.5814], ["O", 0.6933, 0.614, 0.9097], ["O", 0.1078, 0.4244, 0.4933], ["O", 0.2428, 0.7289, 0.7656], ["Si", 0.471, 0.1382, 0.7371], ["Si", 0.6963, 0.4405, 0.8203], ["O", 0.4928, 0.3892, 0.6337], ["O", 0.3853, 0.2237, 0.5798], ["O", 0.0818, 0.8632, 0.6367], ["O", 0.4263, 0.8156, 0.4704], ["O", 0.2912, 0.3399, 0.5235], ["O", 0.9336, 0.6962, 0.6238], ["O", 0.1856, 0.0556, 0.6598], ["O", 0.1455, 0.9129, 0.8771], ["O", 0.4874, 0.7804, 0.9555], ["Si", 0.5285, 0.8749, 0.4933], ["O", 0.5916, 0.7497, 0.8107], ["O", 0.9313, 0.7999, 0.7168], ["O", 0.9999, 0.5739, 0.8403], ["Si", 0.3128, 0.3368, 0.5732], ["B", 0.8621, 0.5008, 0.6931], ["B", 0.8591, 0.4523, 0.4704], ["Si", 0.0925, 0.7441, 0.5238], ["O", 0.9729, 0.9963, 0.6862], ["O", 0.5699, 0.3922, 0.829], ["Si", 0.6791, 0.0191, 0.714], ["Si", 0.5744, 0.1119, 0.922], ["O", 0.8769, 0.3573, 0.4487], ["O", 0.1669, 0.4384, 0.7204], ["O", 0.0737, 0.1581, 0.8776], ["Si", 0.7085, 0.479, 0.9045], ["O", 0.2653, 0.0798, 0.9057], ["O", 0.6642, 0.0977, 0.8861], ["Si", 0.8091, 0.6419, 0.6319], ["Si", 0.0067, 0.6393, 0.9355], ["O", 0.4951, 0.0291, 0.5979], ["Si", 0.8491, 0.9162, 0.942], ["O", 0.1587, 0.8999, 0.7101], ["Si", 0.811, 0.2173, 0.8011], ["O", 0.0943, 0.6048, 0.5216], ["B", 0.2335, 0.69, 0.7274], ["O", 0.5691, 0.9698, 0.8299], ["Si", 0.6237, 0.8146, 0.6569], ["Si", 0.6472, 0.5479, 0.5692], ["O", 0.3884, 0.8336, 0.8209], ["O", 0.4677, 0.5568, 0.8095], ["Si", 0.9578, 0.2294, 0.5619], ["O", 0.6091, 0.6014, 0.5276], ["O", 0.8747, 0.209, 0.7589], ["O", 0.7062, 0.1309, 0.8086], ["O", 0.193, 0.2221, 0.4693], ["O", 0.3631, 0.4089, 0.449], ["O", 0.675, 0.2629, 0.4976], ["O", 0.8705, 0.8931, 0.445], ["O", 0.0148, 0.3635, 0.8582], ["O", 0.3791, 0.0997, 0.7038], ["O", 0.2176, 0.2982, 0.908], ["O", 0.9244, 0.5449, 0.4653], ["O", 0.0265, 0.0062, 0.4724], ["O", 0.3317, 0.6697, 0.7071], ["Si", 0.3174, 0.2595, 0.8018], ["O", 0.7751, 0.4585, 0.4982], ["Si", 0.5813, 0.9321, 0.5804], ["Si", 0.0829, 0.6316, 0.8076], ["O", 0.5862, 0.8327, 0.6123], ["O", 0.5657, 0.0364, 0.7412], ["O", 0.0112, 0.5145, 0.9155], ["O", 0.7588, 0.4564, 0.8621], ["O", 0.5439, 0.2459, 0.7205], ["O", 0.9121, 0.1058, 0.5742], ["O", 0.5369, 0.6497, 0.7444], ["O", 0.795, 0.0351, 0.953], ["Si", 0.4042, 0.3582, 0.4907], ["O", 0.1116, 0.1741, 0.9822], ["B", 0.8816, 0.9113, 0.8622], ["O", 0.6083, 0.1558, 0.9679], ["Si", 0.1363, 0.416, 0.7662], ["O", 0.5116, 0.0158, 0.4803], ["O", 0.5603, 0.1398, 0.5389], ["O", 0.378, 0.3779, 0.8124], ["O", 0.7521, 0.6121, 0.5897], ["O", 0.0805, 0.655, 0.976], ["Si", 0.4721, 0.8624, 0.9191], ["Si", 0.6816, 0.0389, 0.8432], ["Si", 0.9323, 0.9164, 0.4876], ["O", 0.4909, 0.2133, 0.9074], ["O", 0.7079, 0.9894, 0.5772], ["O", 0.0099, 0.9694, 0.7611], ["B", 0.5796, 0.3125, 0.6364], ["O", 0.5904, 0.2274, 0.6097], ["O", 0.7426, 0.8245, 0.9359], ["O", 0.8161, 0.5249, 0.6574], ["Si", 0.2474, 0.1288, 0.6944], ["O", 0.4184, 0.8405, 0.7456], ["O", 0.9026, 0.3383, 0.9816], ["Si", 0.5715, 0.1587, 0.4917], ["Si", 0.2615, 0.4288, 0.9056], ["O", 0.732, 0.7306, 0.6565], ["O", 0.7671, 0.3466, 0.7978], ["O", 0.1828, 0.927, 0.9547], ["O", 0.9941, 0.2977, 0.6012], ["O", 0.5404, 0.555, 0.599], ["Si", 0.7433, 0.6914, 0.9445], ["O", 0.7868, 0.9507, 0.8445], ["O", 0.3947, 0.4187, 0.8942], ["O", 0.5593, 0.5696, 0.4613], ["Si", 0.4795, 0.345, 0.9211], ["Si", 0.9302, 0.3174, 0.7357], ["Si", 0.5704, 0.6299, 0.7895], ["Si", 0.2093, 0.1836, 0.8822], ["O", 0.797, 0.4343, 0.9387], ["O", 0.9032, 0.8911, 0.5898], ["O", 0.8424, 0.3985, 0.7116], ["O", 0.5357, 0.8122, 0.881], ["O", 0.8752, 0.6509, 0.9506], ["O", 0.1873, 0.3301, 0.5892], ["O", 0.0846, 0.7693, 0.5701], ["O", 0.1029, 0.4032, 0.6464], ["B", 0.8733, 0.3429, 0.9433], ["O", 0.1291, 0.6728, 0.7114], ["O", 0.6745, 0.4123, 0.5619], ["O", 0.1436, 0.7305, 0.8334], ["O", 0.4566, 0.2357, 0.4828], ["Si", 0.9218, 0.9353, 0.7256], ["O", 0.6546, 0.9333, 0.6782], ["B", 0.0937, 0.3447, 0.6123], ["Si", 0.3216, 0.836, 0.7798], ["O", 0.5172, 0.7602, 0.6797], ["O", 0.5992, 0.4086, 0.9157], ["Si", 0.1323, 0.3456, 0.6879], ["O", 0.6513, 0.8291, 0.4804], ["O", 0.9088, 0.9335, 0.9003], ["Si", 0.0536, 0.4872, 0.8711], ["O", 0.956, 0.8439, 0.8426], ["O", 0.4858, 0.4488, 0.5116], ["O", 0.6497, 0.3157, 0.6676], ["Si", 0.1433, 0.9799, 0.7492], ["Si", 0.9995, 0.6847, 0.7275], ["O", 0.1628, 0.5292, 0.7908], ["O", 0.9284, 0.8673, 0.9762], ["O", 0.2047, 0.3039, 0.7795], ["O", 0.1759, 0.1065, 0.7345], ["O", 0.2344, 0.9426, 0.7816], ["O", 0.1404, 0.5891, 0.4532], ["B", 0.4703, 0.4425, 0.8175], ["O", 0.2747, 0.195, 0.8407], ["O", 0.5296, 0.8815, 0.5407], ["O", 0.931, 0.5783, 0.7106], ["B", 0.4687, 0.4678, 0.6062], ["O", 0.238, 0.26, 0.6816], ["O", 0.0018, 0.6808, 0.7743], ["O", 0.7073, 0.1448, 0.6969], ["Si", 0.7414, 0.3527, 0.5257], ["O", 0.6858, 0.5549, 0.7946], ["O", 0.191, 0.4923, 0.8712], ["O", 0.0227, 0.2746, 0.7037], ["O", 0.6312, 0.1348, 0.4467], ["O", 0.8554, 0.295, 0.5416], ["B", 0.1111, 0.5422, 0.4893], ["O", 0.0434, 0.7316, 0.9039], ["O", 0.0009, 0.3897, 0.7683], ["O", 0.0682, 0.2318, 0.5327], ["Si", 0.9685, 0.244, 0.8734], ["Si", 0.1501, 0.2996, 0.5034], ["O", 0.2457, 0.4986, 0.9443], ["O", 0.3713, 0.455, 0.5845], ["Si", 0.0724, 0.8048, 0.8647], ["Si", 0.0979, 0.953, 0.6708], ["O", 0.5151, 0.9909, 0.9296], ["O", 0.7927, 0.972, 0.7357], ["O", 0.9766, 0.7962, 0.5047], ["Si", 0.231, 0.947, 0.9119], ["O", 0.6753, 0.6527, 0.9843], ["O", 0.2011, 0.7944, 0.5024], ["Si", 0.5199, 0.8419, 0.8354], ["O", 0.8459, 0.9707, 0.519], ["O", 0.4416, 0.3448, 0.9663], ["Si", 0.8407, 0.9897, 0.5655], ["B", 0.6359, 0.2359, 0.6958], ["O", 0.401, 0.1782, 0.7758], ["Si", 0.9997, 0.8039, 0.6047], ["O", 0.9029, 0.2706, 0.9146]]}, "structure_after_r2scan": {"lattice_angstrom": [[11.782, 0.0, 0.0], [0.0, 11.782, 0.0], [0.0, 0.0, 34.356]], "sites_fractional": [["Ga", 0.995, 0.9817, 0.4205], ["In", 0.2562, 0.2682, 0.4174], ["Ga", 0.0142, 0.533, 0.4215], ["In", 0.2717, 0.7505, 0.4502], ["Ga", 0.5275, 0.0201, 0.4244], ["In", 0.7481, 0.2536, 0.4288], ["Ga", 0.4786, 0.4942, 0.4212], ["In", 0.7438, 0.7679, 0.4331], ["As", 0.1048, 0.3825, 0.3817], ["As", 0.3881, 0.1252, 0.3842], ["As", 0.1322, 0.8577, 0.3899], ["As", 0.3706, 0.6385, 0.3885], ["As", 0.6108, 0.3735, 0.3846], ["As", 0.8858, 0.1273, 0.3859], ["As", 0.6131, 0.8743, 0.3835], ["As", 0.8772, 0.6443, 0.3846], ["Ga", 0.997, 0.2479, 0.3416], ["In", 0.2468, 0.9939, 0.3441], ["Ga", 0.0052, 0.7561, 0.3428], ["In", 0.251, 0.5047, 0.3428], ["Ga", 0.5014, 0.2502, 0.3413], ["In", 0.7521, 0.0012, 0.3429], ["Ga", 0.4947, 0.7482, 0.343], ["In", 0.7512, 0.5024, 0.344], ["As", 0.1151, 0.125, 0.3001], ["As", 0.385, 0.375, 0.3001], ["As", 0.1151, 0.625, 0.3001], ["As", 0.385, 0.875, 0.3001], ["As", 0.6151, 0.125, 0.3001], ["As", 0.885, 0.375, 0.3001], ["As", 0.6151, 0.625, 0.3001], ["As", 0.885, 0.875, 0.3001], ["Ga", 0.0, 0.0, 0.2572], ["In", 0.25, 0.25, 0.2572], ["Ga", 0.0, 0.5, 0.2572], ["In", 0.25, 0.75, 0.2572], ["Ga", 0.5, 0.0, 0.2572], ["In", 0.75, 0.25, 0.2572], ["Ga", 0.5, 0.5, 0.2572], ["In", 0.75, 0.75, 0.2572], ["As", 0.1151, 0.375, 0.2143], ["As", 0.385, 0.125, 0.2143], ["As", 0.1151, 0.875, 0.2143], ["As", 0.385, 0.625, 0.2143], ["As", 0.6151, 0.375, 0.2143], ["As", 0.885, 0.125, 0.2143], ["As", 0.6151, 0.875, 0.2143], ["As", 0.885, 0.625, 0.2143], ["Ga", 0.0, 0.25, 0.1715], ["In", 0.25, 0.0, 0.1715], ["Ga", 0.0, 0.75, 0.1715], ["In", 0.25, 0.5, 0.1715], ["Ga", 0.5, 0.25, 0.1715], ["In", 0.75, 0.0, 0.1715], ["Ga", 0.5, 0.75, 0.1715], ["In", 0.75, 0.5, 0.1715], ["As", 0.1151, 0.125, 0.1286], ["As", 0.385, 0.375, 0.1286], ["As", 0.1151, 0.625, 0.1286], ["As", 0.385, 0.875, 0.1286], ["As", 0.6151, 0.125, 0.1286], ["As", 0.885, 0.375, 0.1286], ["As", 0.6151, 0.625, 0.1286], ["As", 0.885, 0.875, 0.1286], ["Ga", 1.0, 0.9957, 0.088], ["In", 0.257, 0.2467, 0.0839], ["Ga", 0.0036, 0.4983, 0.0882], ["In", 0.26, 0.7442, 0.0852], ["Ga", 0.496, 0.9983, 0.0848], ["In", 0.7509, 0.25, 0.0875], ["Ga", 0.5012, 0.4951, 0.0843], ["In", 0.751, 0.75, 0.0855], ["As", 0.1173, 0.3803, 0.0449], ["As", 0.3803, 0.1125, 0.0378], ["As", 0.1219, 0.8781, 0.0473], ["As", 0.3904, 0.6171, 0.0383], ["As", 0.6205, 0.366, 0.0404], ["As", 0.8832, 0.1205, 0.0472], ["As", 0.6153, 0.876, 0.042], ["As", 0.8923, 0.6208, 0.046], ["Ga", 0.0105, 0.2364, 0.0077], ["In", 0.202, 0.0247, 0.997], ["Ga", 0.007, 0.757, 0.0065], ["In", 0.2207, 0.5212, 0.998], ["Ga", 0.5091, 0.2319, 0.9988], ["In", 0.7232, 0.0338, 0.0036], ["Ga", 0.5404, 0.7201, 0.0009], ["In", 0.7814, 0.4757, 0.0031], ["B", 0.5491, 0.5307, 0.4995], ["Si", 0.4454, 0.7069, 0.7171], ["O", 0.3447, 0.8502, 0.9049], ["O", 0.8881, 0.1728, 0.8393], ["Si", 0.5158, 0.1433, 0.5803], ["O", 0.6863, 0.5925, 0.9102], ["O", 0.1077, 0.4085, 0.4897], ["O", 0.2398, 0.7041, 0.7647], ["Si", 0.4668, 0.1109, 0.739], ["Si", 0.6957, 0.4183, 0.8182], ["O", 0.4908, 0.3739, 0.6336], ["O", 0.3931, 0.2078, 0.5766], ["O", 0.0823, 0.8375, 0.6374], ["O", 0.4303, 0.8107, 0.468], ["O", 0.2872, 0.3249, 0.5228], ["O", 0.9322, 0.6729, 0.6241], ["O", 0.1853, 0.0299, 0.6603], ["O", 0.1467, 0.8906, 0.8776], ["O", 0.4907, 0.7563, 0.9536], ["Si", 0.5315, 0.8668, 0.4924], ["O", 0.5906, 0.725, 0.8083], ["O", 0.9263, 0.7769, 0.7176], ["O", 0.999, 0.5508, 0.8407], ["Si", 0.3127, 0.3161, 0.5723], ["B", 0.8593, 0.4767, 0.6931], ["B", 0.8635, 0.4483, 0.4712], ["Si", 0.1007, 0.7242, 0.5242], ["O", 0.9718, 0.9715, 0.6863], ["O", 0.5703, 0.3666, 0.8265], ["Si", 0.6753, 0.996, 0.7142], ["Si", 0.5748, 0.0902, 0.9209], ["O", 0.8746, 0.3591, 0.4464], ["O", 0.1692, 0.4139, 0.7206], ["O", 0.0722, 0.1375, 0.8789], ["Si", 0.7059, 0.4589, 0.9028], ["O", 0.2629, 0.0591, 0.9075], ["O", 0.6621, 0.0763, 0.8841], ["Si", 0.8071, 0.6195, 0.6321], ["Si", 0.005, 0.6196, 0.9354], ["O", 0.5024, 0.0154, 0.5961], ["Si", 0.8458, 0.8965, 0.9409], ["O", 0.1563, 0.8752, 0.7109], ["Si", 0.8122, 0.194, 0.8006], ["O", 0.1028, 0.5851, 0.521], ["B", 0.2276, 0.6669, 0.7263], ["O", 0.5695, 0.945, 0.8279], ["Si", 0.6207, 0.7925, 0.6564], ["Si", 0.644, 0.5309, 0.5691], ["O", 0.3886, 0.8074, 0.8192], ["O", 0.4665, 0.5319, 0.8087], ["Si", 0.957, 0.2095, 0.5618], ["O", 0.609, 0.5867, 0.5275], ["O", 0.876, 0.1849, 0.7584], ["O", 0.7074, 0.1072, 0.8073], ["O", 0.1917, 0.2062, 0.468], ["O", 0.3618, 0.3964, 0.4486], ["O", 0.6752, 0.2603, 0.4946], ["O", 0.8783, 0.8811, 0.4447], ["O", 0.0129, 0.3419, 0.8588], ["O", 0.3775, 0.0727, 0.7048], ["O", 0.2171, 0.2787, 0.9096], ["O", 0.9266, 0.5423, 0.4657], ["O", 0.0346, 0.9922, 0.4726], ["O", 0.3242, 0.6489, 0.7049], ["Si", 0.3143, 0.2346, 0.8029], ["O", 0.7897, 0.4477, 0.5023], ["Si", 0.5854, 0.9149, 0.5797], ["Si", 0.0818, 0.6079, 0.808], ["O", 0.5872, 0.8154, 0.6117], ["O", 0.563, 0.0104, 0.7421], ["O", 0.0127, 0.4936, 0.9162], ["O", 0.756, 0.443, 0.8598], ["O", 0.5382, 0.2208, 0.7236], ["O", 0.9182, 0.0838, 0.5744], ["O", 0.5273, 0.6249, 0.7428], ["O", 0.792, 0.0162, 0.9512], ["Si", 0.4009, 0.3469, 0.4907], ["O", 0.109, 0.1582, 0.9798], ["B", 0.8816, 0.8894, 0.8612], ["O", 0.6081, 0.1381, 0.9662], ["Si", 0.1361, 0.3919, 0.7663], ["O", 0.5152, 0.0082, 0.4806], ["O", 0.5758, 0.1318, 0.5384], ["O", 0.3773, 0.3527, 0.8115], ["O", 0.7499, 0.5924, 0.5899], ["O", 0.0784, 0.6381, 0.9756], ["Si", 0.4748, 0.84, 0.9177], ["Si", 0.6811, 0.0151, 0.8418], ["Si", 0.9426, 0.8995, 0.4872], ["O", 0.4873, 0.1885, 0.9061], ["O", 0.7132, 0.9687, 0.5762], ["O", 0.0069, 0.9466, 0.7613], ["B", 0.5758, 0.2965, 0.6382], ["O", 0.5924, 0.2128, 0.6111], ["O", 0.7404, 0.8042, 0.9345], ["O", 0.815, 0.5018, 0.6571], ["Si", 0.2463, 0.1033, 0.6951], ["O", 0.4124, 0.818, 0.7435], ["O", 0.9044, 0.3266, 0.9803], ["Si", 0.5738, 0.1509, 0.491], ["Si", 0.263, 0.4087, 0.9055], ["O", 0.7286, 0.7076, 0.6564], ["O", 0.769, 0.3235, 0.7971], ["O", 0.1877, 0.903, 0.9555], ["O", 0.9948, 0.2785, 0.6007], ["O", 0.5354, 0.5379, 0.5979], ["Si", 0.74, 0.6716, 0.944], ["O", 0.7866, 0.9274, 0.8432], ["O", 0.3943, 0.3949, 0.8922], ["O", 0.5577, 0.5574, 0.4616], ["Si", 0.4795, 0.3213, 0.9189], ["Si", 0.931, 0.2931, 0.7351], ["Si", 0.5666, 0.605, 0.7874], ["Si", 0.2073, 0.1634, 0.8842], ["O", 0.7951, 0.4151, 0.9365], ["O", 0.9062, 0.8686, 0.5902], ["O", 0.843, 0.3725, 0.7105], ["O", 0.5363, 0.7884, 0.8792], ["O", 0.8725, 0.6307, 0.9493], ["O", 0.1899, 0.2992, 0.5895], ["O", 0.085, 0.7449, 0.5705], ["O", 0.1078, 0.3785, 0.6462], ["B", 0.8717, 0.3257, 0.9422], ["O", 0.1223, 0.6485, 0.7112], ["O", 0.6703, 0.3956, 0.5612], ["O", 0.1437, 0.7072, 0.8333], ["O", 0.4561, 0.225, 0.484], ["Si", 0.9191, 0.9126, 0.7258], ["O", 0.6518, 0.9092, 0.6787], ["B", 0.0965, 0.3197, 0.6123], ["Si", 0.319, 0.811, 0.7788], ["O", 0.5126, 0.7375, 0.678], ["O", 0.6005, 0.3804, 0.9118], ["Si", 0.1352, 0.3216, 0.688], ["O", 0.655, 0.8229, 0.4795], ["O", 0.9068, 0.911, 0.8993], ["Si", 0.0534, 0.465, 0.8717], ["O", 0.9584, 0.8244, 0.8416], ["O", 0.4793, 0.4394, 0.5118], ["O", 0.6382, 0.2986, 0.6712], ["Si", 0.1404, 0.956, 0.7498], ["Si", 0.9936, 0.6612, 0.7283], ["O", 0.161, 0.5057, 0.7908], ["O", 0.9256, 0.8502, 0.9754], ["O", 0.2024, 0.2788, 0.7799], ["O", 0.1735, 0.082, 0.7349], ["O", 0.2319, 0.9175, 0.782], ["O", 0.1432, 0.5776, 0.4522], ["B", 0.4699, 0.4172, 0.8163], ["O", 0.2719, 0.1741, 0.8424], ["O", 0.5318, 0.8668, 0.5399], ["O", 0.9227, 0.5562, 0.7118], ["B", 0.4644, 0.4504, 0.6057], ["O", 0.2397, 0.2343, 0.682], ["O", 0.9997, 0.6574, 0.775], ["O", 0.6984, 0.1221, 0.6964], ["Si", 0.7436, 0.3393, 0.5261], ["O", 0.682, 0.5291, 0.7907], ["O", 0.1905, 0.4691, 0.871], ["O", 0.0246, 0.2513, 0.7032], ["O", 0.6295, 0.1286, 0.4454], ["O", 0.8488, 0.2688, 0.5427], ["B", 0.1151, 0.5267, 0.4876], ["O", 0.0413, 0.7098, 0.9031], ["O", 0.0005, 0.3666, 0.7674], ["O", 0.0636, 0.219, 0.531], ["Si", 0.9664, 0.2223, 0.8738], ["Si", 0.1474, 0.2842, 0.5018], ["O", 0.2515, 0.484, 0.9433], ["O", 0.3664, 0.4357, 0.5846], ["Si", 0.0732, 0.7835, 0.8644], ["Si", 0.0972, 0.9279, 0.6714], ["O", 0.5191, 0.9675, 0.9287], ["O", 0.7907, 0.9518, 0.7354], ["O", 0.9895, 0.7786, 0.5027], ["Si", 0.2327, 0.9247, 0.9123], ["O", 0.676, 0.6372, 0.9848], ["O", 0.2129, 0.7744, 0.5048], ["Si", 0.5202, 0.8172, 0.8336], ["O", 0.8555, 0.9487, 0.5192], ["O", 0.4435, 0.3268, 0.9641], ["Si", 0.8467, 0.9678, 0.5655], ["B", 0.6275, 0.2136, 0.6978], ["O", 0.3952, 0.1487, 0.7774], ["Si", 0.0005, 0.7793, 0.6052], ["O", 0.8986, 0.2488, 0.9144]]}, "definitions": "The barrier for holes is the channel's valence edge less the insulator's, and that for electrons is the insulator's conduction edge less the channel's. By our own rule, the glass's valence edge passes over one filled level for every 20 anions, which in oxides usually puts it 0.2 to 0.7 eV under the highest, and with nitrogen can put it further. Its conduction edge passes over up to as many empty levels that are spread over fewer than ten atoms.", "run_times": ["r²SCAN and HSE06 on the channel's crystal in our DFT code (8 atoms): 279 s on 16 vCPUs (AMD EPYC).", "melt, quench and vibrations of the glass with PET-MAD, 6 runs (116 atoms): 1,017 to 2,958 s each on 4 vCPUs (AMD EPYC, Intel Xeon).", "r²SCAN relaxation of the glass in our DFT code, 6 runs (116 atoms): 87 to 425 s each on 16 vCPUs (AMD EPYC, Intel Xeon).", "levels of the glass in our DFT code, once with HSE06 and twice with dielectric-dependent PBE0, 6 runs (116 atoms): 215 to 599 s each on 16 vCPUs (AMD EPYC, Intel Xeon).", "melt and quench of the insulator on the channel with PET-MAD, 10 runs (274 atoms): 664 to 2,406 s each on 16 vCPUs (AMD EPYC, Intel Xeon).", "r²SCAN relaxation of the stack in our DFT code, 10 runs (274 atoms): 222 to 612 s each on 16 vCPUs (AMD EPYC, Intel Xeon)."]}